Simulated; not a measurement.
{"material": "amorphous B₆₆Ba₁₇Si₁₇ oxide", "nominal_atomic_percent": {"B": 26.4, "Ba": 6.8, "O": 60.0, "Si": 6.8}, "how_its_cells_were_made": "The learned potential PET-MAD-S 1.6 cooled 6 melts of about 99 atoms (starting temperature 2900 to 3700 K) at 78 to 100 K/ps, with its pressure corrected to DFT's, to 45% of their starting temperature, and then to 300 K in a few ps. VASP, in r²SCAN+rVV10 without spin, then relaxed each glass's atoms and volume at 0 K. Springs kept the hot anions from pairing. So fast a quench leaves more disorder than a real glass has, and the composition may really crystallise or unmix.", "cell": "Number 2 of 6. One cell's values scatter about the glass's.", "atoms_in_the_cell": {"B": 26, "Ba": 6, "O": 59, "Si": 7}, "structure": {"method": "A learned potential's quench, last relaxed in r²SCAN+rVV10 by our DFT code.", "cubic_cell_side_angstrom": 10.734, "positions_angstrom": {"B": [[6.26, 2.31, 0.12], [8.74, 4.93, 9.31], [1.75, 4.48, 1.18], [6.92, 4.11, 1.57], [6.22, 8.49, 1.16], [9.33, 10.39, 1.56], [6.65, 1.83, 4.11], [4.28, 6.16, 4.41], [7.05, 1.78, 8.66], [7.78, 3.72, 7.13], [9.95, 9.32, 3.73], [9.16, 3.3, 2.54], [0.86, 1.34, 5.82], [9.78, 3.41, 0.11], [7.14, 10.31, 7.8], [7.12, 0.9, 1.94], [6.74, 6.31, 0.48], [1.25, 2.45, 10.55], [8.22, 7.8, 4.63], [2.63, 0.36, 9.85], [3.78, 7.52, 7.31], [1.29, 10.01, 4.27], [2.42, 8.38, 2.73], [2.05, 8.2, 8.83], [9.91, 6.2, 4.11], [2.69, 0.79, 7.43]], "Ba": [[6.84, 6.95, 7.73], [0.11, 6.23, 7.35], [10.06, 10.69, 8.58], [3.89, 4.76, 9.47], [10.37, 7.47, 0.68], [3.24, 1.94, 3.61]], "O": [[9.04, 6.79, 5.09], [3.0, 5.7, 4.52], [8.62, 3.72, 5.95], [6.39, 4.19, 6.82], [0.77, 8.42, 9.11], [5.75, 2.76, 4.57], [0.39, 5.72, 4.67], [9.28, 6.11, 9.58], [2.96, 10.69, 8.61], [1.78, 4.56, 2.58], [5.92, 3.42, 0.89], [6.75, 1.16, 0.65], [1.31, 0.65, 6.99], [9.69, 6.2, 2.83], [2.32, 9.54, 3.46], [9.72, 2.99, 3.72], [9.5, 10.14, 0.3], [3.2, 10.53, 0.23], [3.21, 8.34, 1.64], [8.65, 3.9, 10.28], [1.54, 2.65, 5.64], [7.8, 1.51, 4.73], [4.34, 6.35, 7.52], [6.22, 1.21, 2.95], [6.87, 7.76, 4.83], [7.21, 7.62, 0.82], [7.35, 0.46, 8.87], [7.79, 3.4, 2.37], [8.33, 4.74, 8.02], [1.59, 1.24, 10.05], [0.22, 9.21, 4.65], [5.32, 8.89, 0.21], [1.61, 7.29, 2.96], [8.33, 0.37, 2.22], [6.99, 5.45, 1.54], [1.65, 5.46, 0.33], [6.15, 2.46, 9.49], [4.58, 8.58, 6.87], [0.06, 2.94, 10.05], [2.03, 3.12, 0.73], [6.12, 6.02, 10.09], [6.05, 10.7, 7.03], [4.46, 7.43, 3.95], [2.97, 2.17, 7.83], [1.94, 4.57, 7.58], [7.94, 9.28, 7.6], [2.42, 7.8, 7.54], [3.09, 8.13, 9.77], [9.99, 3.3, 1.45], [10.26, 9.83, 2.5], [6.08, 8.92, 2.46], [5.34, 5.35, 4.69], [5.18, 9.86, 4.69], [7.75, 2.4, 7.7], [1.32, 0.58, 4.57], [10.15, 1.45, 5.86], [8.69, 8.88, 3.98], [3.56, 0.37, 6.29], [3.87, 3.62, 5.94]], "Si": [[9.1, 2.42, 5.13], [4.79, 10.07, 6.28], [5.39, 3.99, 5.59], [5.69, 8.51, 3.97], [3.71, 8.98, 0.25], [1.65, 5.81, 3.63], [2.49, 3.32, 6.79]]}}, "density": {"method": "The volume that VASP's r²SCAN+rVV10 gave after the learned potential's quench.", "known_error": "It was 4% from the measured density (root mean square) in 45 oxide glasses and dense films.", "g_per_cm3": 3.01}, "thermal_conductivity": {"method": "Calculated by the harmonic theory of Allen and Feldman, in r²SCAN+rVV10 without spin, by our plane-wave PAW DFT code. That relaxed the cell's atoms again at its volume, to 0.003 eV/Å, and found its force constants by perturbation theory, at 500 eV and Γ. They were interpolated to 4×4×4 wavevectors, with the long-ranged forces of the Born charges. A mode's diffusivity sums its couplings to the others by the heat flux, and we gave that sum's delta function a Gaussian's standard deviation of 1.8 meV, which is four spacings of the lower half of the modes. The modes have Bose–Einstein statistics, and the structure is frozen at every temperature. Anharmonicity, the long free paths of sound waves, any electrons' heat and a film's interfaces are left out.", "known_error": "It usually reads low, and it failed its check on films. For about 55 bulk oxide glasses at room temperature, it gave a median 0.8 of the measured value, and 0.65 to 1.1 for eight in ten. About a quarter of those were measured as diffusivities, which we multiplied by our own heat capacities. For 19 oxide and nitride films the median was 0.8 too, but that range was 0.5 to 1.6, and it predicted the changes between one laboratory's films no better than assuming none. In–Zn and In–Ga–Zn oxides read 0.45 to 0.75, and no oxide of Hf or Zr could be checked. Other temperatures are nearly unchecked, and the cold values can be much lower still, as Si₃N₄'s was at 100 K.", "at_300_k_w_per_m_k": 0.6, "along_x_y_and_z_at_300_k_w_per_m_k": [0.609, 0.548, 0.643], "by_temperature_w_per_m_k": {"100 K": 0.314, "150 K": 0.409, "200 K": 0.485, "250 K": 0.548, "300 K": 0.6, "400 K": 0.681, "500 K": 0.74, "600 K": 0.782}}, "dielectric_response": {"method": "Perturbation theory in r²SCAN+rVV10 by our DFT code, on a shifted 2×2×2 mesh, with the ions' part from the harmonic modes at Γ. One soft mode can dominate that part in a cell.", "known_error": "These weren't themselves checked against measurements. In 356 oxide cells both constants were a median 2% above those of a method in VASP, whose static constant erred by about 25% against measured oxides. That one was 1.6 to 1.8 times too high for five of nine films with much La or Zr, and only 0.4 to 0.6 of the four highest measured constants, those of Nb₂O₅, SrTa₂O₆, LaLuO₃ and a bismuth borate.", "electronic_dielectric_constant": 2.51, "static_dielectric_constant": 7.28, "mean_born_charges_e": {"B": 2.25, "Ba": 2.63, "O": -1.66, "Si": 3.34}}, "run_times": ["r²SCAN+rVV10 relaxation, perturbation theory with a field and Allen–Feldman sums in our DFT code (98 atoms): 396 s on 16 vCPUs (AMD EPYC)."]}